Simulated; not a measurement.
{"formula": "LiTeO2Cl", "space_group": "P2_1/m", "property": "effective masses", "method": {"name": "r²SCAN+rVV10 without spin–orbit coupling or phonons, as the bare bands' conductivity masses, averaged over each edge's carriers at 300 K", "program": "The DFT code and BoltzTraP2 26.3.1", "known_error": "In our tests against HSE06 with spin–orbit coupling, r²SCAN's mean masses were 8% off for the electrons of 12 semiconductors and 13% off for the holes of nine, which were mostly too light."}, "notes": ["The layers lie in the ab plane.", "A carrier's mass is the harmonic mean over directions.", "The distance to the next band is the least at one k-point, among the states within 0.1 eV of the edge.", "Spin–orbit coupling on its heavy atoms can change the masses markedly.", "Coordinates of k are in the reciprocal axes of the conventional cell.", "The remaining notes are on the crystal's structure and ground state.", "The gap in r²SCAN+rVV10 is typically 20 to 30% too narrow, by our tests."], "structure": {"cell": {"a": 6.677, "b": 4.04, "c": 6.852, "beta": 113.24}, "sites": [["Li", "2e", 0.0629, 0.25, 0.3911], ["Te", "2e", 0.5674, 0.25, 0.3335], ["Cl", "2e", 0.7681, 0.25, 0.0515], ["O", "2e", 0.4281, 0.25, 0.5597], ["O", "2e", 0.8517, 0.25, 0.5278]], "relaxed_in": "r²SCAN+rVV10", "starting_structure": "a calculated one from the Alexandria database"}, "values": {"electron_mass_mₑ": 0.98, "electron_masses_by_direction_mₑ": {"along b": 0.48, "at 5° from [10−1]": 1.5, "at 4° from [101]": 3.0}, "electron_mass_within_layers_mₑ": 0.75, "electron_density_of_states_mass_mₑ": 2.9, "effective_density_of_conduction_states_at_300_K_per_cm3": 1.2e+20, "conduction_bottom_at": "near k = (0.56, 0.36, −0.25)", "distance_to_the_next_conduction_band_eV": 0.38, "hole_mass_mₑ": 1.8, "hole_masses_by_direction_mₑ": {"at 6° from [10−1]": 0.74, "along b": 4.4, "at 7° from [101]": 12}, "hole_mass_within_layers_mₑ": 1.9, "hole_density_of_states_mass_mₑ": 4.6, "effective_density_of_valence_states_at_300_K_per_cm3": 2.4e+20, "valence_top_at": "Γ", "distance_to_the_next_valence_band_eV": 0.46}, "ground_state": {"method": "r²SCAN+rVV10", "program": "dft", "energy_above_hull_meV_per_atom": 82, "magnetic_order": "none"}, "run_times": {"this_property": ["r²SCAN+rVV10 single point with band energies, 5 runs (10 atoms, 54 k-points): from 7 s (bands at 96 k-points) to 19 s (bands at 320 k-points) on 16 vCPUs (Intel Xeon), summing to 62 s.", "r²SCAN+rVV10 single point with band energies (10 atoms, 54 k-points, bands at 2 k-points): 7 s on 4 vCPUs (Intel Xeon).", "BoltzTraP2, band interpolation and Boltzmann transport (10 atoms, 4 bands, 609 irreducible k-points): 6 s on 4 vCPUs (Intel Xeon).", "Together these used 17 vCPU-minutes."]}}